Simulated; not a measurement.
{"formula": "V3(PO4)2", "space_group": "P-1", "property": "magnetic ground state among collinear orders", "method": {"name": "r²SCAN+U (U = 1 eV on V)", "program": "dft", "known_error": "On oxides and halides with a U in our tests, it told rightly whether a magnet has a net moment or is an antiferromagnet in 158 of 184, missed measured ordered moments by 0.3 μB on average, and gave an order to 10 of 11 that really have none. Its competing phases and elements may have used any of our builds. Put on one zero, their energies agreed within 0.13 meV per atom in nine of ten, but about one magnetic run in fifty ended in another state."}, "notes": ["The moments are spins alone, and a site's is that within a sphere whose radius is about 0.4 of its atom's shortest bond.", "A label such as V1 counts that element's sites, in the structure's order.", "In our tests on oxides, the gap in r²SCAN with a U missed measured ones by 0.5 eV on average, and was about as often too wide as too narrow."], "caution": "Some of these results are doubtful; see the notes after them.", "values": {"magnetic_order": "antiferromagnetic", "kind_of_order_is_decided_in_this_method": true, "net_moment_μB_per_formula_unit": 0.0, "site_moments_μB": {"V1": [2.22, -2.22], "V2": [2.23, -2.23], "V3": [2.22, -2.22], "V4": [2.23, -2.23], "V5": [2.26, -2.26], "V6": [2.24, -2.24]}, "list_of_orders": [{"order": "the ground state's order (spins opposed in all of the V3–V3 pairs at 3.07 Å, all of the V4–V6 pairs at 3.22 Å, none of the V5–V5 pairs at 3.32 Å, none of the V2–V2 pairs at 3.39 Å and none of the V3–V5 pairs at 4.60 Å)", "energy_meV_per_magnetic_atom": -44}, {"order": "spins opposed in all of the V3–V3 pairs at 3.07 Å, all of the V4–V6 pairs at 3.22 Å, all of the V5–V5 pairs at 3.32 Å, none of the V2–V2 pairs at 3.39 Å and none of the V3–V5 pairs at 4.60 Å", "energy_meV_per_magnetic_atom": -43}, {"order": "spins opposed in all of the V3–V3 pairs at 3.07 Å, all of the V4–V6 pairs at 3.22 Å, all of the V5–V5 pairs at 3.32 Å, all of the V2–V2 pairs at 3.39 Å and all of the V3–V5 pairs at 4.60 Å", "energy_meV_per_magnetic_atom": -42}, {"order": "parallel spins", "energy_meV_per_magnetic_atom": 0}]}, "structure": {"cell": {"a": 8.647, "b": 9.225, "c": 9.473, "alpha": 116.65, "beta": 92.74, "gamma": 113.2}, "sites": [["V", "2i", 0.0068, 0.2711, 0.0352], ["V", "2i", 0.0712, 0.3464, 0.3904], ["V", "2i", 0.1148, 0.1789, 0.6495], ["V", "2i", 0.3956, 0.4758, 0.2354], ["V", "2i", 0.4026, 0.7992, 0.8243], ["V", "2i", 0.4811, 0.1085, 0.6726], ["P", "2i", 0.1752, 0.6874, 0.4323], ["P", "2i", 0.2357, 0.0603, 0.8948], ["P", "2i", 0.2773, 0.562, 0.9467], ["P", "2i", 0.3161, 0.1722, 0.3999], ["O", "2i", 0.0054, 0.7018, 0.4233], ["O", "2i", 0.072, 0.8803, 0.8452], ["O", "2i", 0.1179, 0.3746, 0.8867], ["O", "2i", 0.1299, 0.0387, 0.3868], ["O", "2i", 0.1587, 0.5101, 0.2793], ["O", "2i", 0.191, 0.652, 0.5786], ["O", "2i", 0.2219, 0.2196, 0.0339], ["O", "2i", 0.2216, 0.7051, 0.9574], ["O", "2i", 0.2467, 0.0785, 0.7418], ["O", "2i", 0.307, 0.3228, 0.3729], ["O", "2i", 0.3272, 0.855, 0.4516], ["O", "2i", 0.3776, 0.5454, 0.8131], ["O", "2i", 0.3918, 0.6252, 0.1121], ["O", "2i", 0.4016, 0.0543, 0.9497], ["O", "2i", 0.4089, 0.0795, 0.2845], ["O", "2i", 0.4154, 0.2602, 0.5823]], "relaxed_in": "r²SCAN+U (U = 1 eV on V)", "starting_structure": "a calculated one from the Materials Project"}, "ground_state": {"method": "r²SCAN+U", "program": "dft", "energy_above_hull_meV_per_atom": 49}, "notes_on_the_results": {"notes": ["By their coarse meshes of k-points, the list's energies can be several meV off.", "Another structure of this formula, one from the Materials Project in space group P2_1/c, lies 26 meV per atom below the crystal.", "Spins are opposed in all of the V3–V3 pairs at 2.96 Å and in all of the V1–V2 pairs at 3.09 Å.", "This is the lowest state found from 51 collinear starts. The list's distances and energies, per V, are from rougher runs with fewer k-points, on the structure relaxed from parallel spins. With the two compared states relaxed and with the full k-points, this state lies 50 meV per V below parallel spins. The list leaves out further states, from −41 up."]}}